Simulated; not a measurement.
{"formula": "AlIrO4", "space_group": "Cmmm", "property": "magnetic ordering temperature, exchange couplings and magnons", "method": {"name": "r²SCAN linear response, with a classical Monte Carlo", "program": "The DFT code and UppASD 6.0.2"}, "notes": ["These values belong to the calculated collinear order, which may well not be the real one, and another order would have others.", "The spins are turned slightly, with all the electrons free to relax, and the energy is mapped on E = −Σ J e·e over pairs of unit vectors, so a positive J favours parallel spins.", "The Curie–Weiss temperature is much rougher than an ordering temperature, and can have the wrong sign where couplings compete.", "A coupling's neighbours are the number of such pairs that an atom of its first site has, on average.", "An element's sites are numbered as they come in the structure.", "The values leave out spin–orbit coupling.", "The remaining notes are on the crystal's structure and ground state.", "Without a U, r²SCAN can turn an insulating oxide or halide with moments into a metal.", "The magnetic orders were compared without spin–orbit coupling, which is strong on Ir, and can change which is lowest.", "r²SCAN can give a metal moments that are too large, or that the real one lacks, and can choose the wrong order."], "caution": "Some of these results are doubtful; see the notes after them.", "structure": {"cell": {"a": 6.226, "b": 6.291, "c": 3.018}, "sites": [["Al", "2a", 0, 0, 0], ["Ir", "2c", 0.5, 0, 0.5], ["O", "4h", 0.1907, 0, 0.5], ["O", "4i", 0, 0.3019, 0]], "relaxed_in": "r²SCAN", "starting_structure": "a calculated one, made by putting other elements into a structure from the Materials Project or the Crystallography Open Database and relaxing it with the learned potential PET-OMat"}, "values": {"neel_temperature_K": 202, "mean_field_temperature_K": 341, "curie_weiss_temperature_K": -516, "model_keeps_the_order": true, "magnon_bandwidth_meV": 132, "fastest_magnon_speed_km_per_s": 62, "slowest_magnon_speed_km_per_s": 33, "mean_spins_with_what_they_induce_μB": {"Ir": 1.42}, "chief_couplings": [{"pair": "Ir–Ir", "distance_Å": 3.02, "neighbours": 2, "spins": "opposed", "J_meV": -34.0}, {"pair": "Ir–Ir", "distance_Å": 4.43, "neighbours": 4, "spins": "parallel", "J_meV": -3.1}, {"pair": "Ir–Ir", "distance_Å": 5.36, "neighbours": 8, "spins": "opposed", "J_meV": -5.2}, {"pair": "Ir–Ir", "distance_Å": 6.04, "neighbours": 2, "spins": "parallel", "J_meV": -2.9}, {"pair": "Ir–Ir", "distance_Å": 6.23, "neighbours": 2, "spins": "parallel", "J_meV": -2.2}, {"pair": "Ir–Ir", "distance_Å": 7.48, "neighbours": 8, "spins": "parallel", "J_meV": -0.6}]}, "ground_state": {"method": "r²SCAN", "program": "dft", "energy_above_hull_meV_per_atom": 41, "magnetic_order": "antiferromagnetic"}, "notes_on_the_results": {"notes": ["An oxide or a halide without a gap is often a false metal, whose couplings can be far from the real crystal's.", "In this calculation it is a metal. The moment on O1 (0.15 μB) counts as induced, and not as a spin. Induced moments are by Hirshfeld's partitioning.", "All of one atom's couplings add up to: Ir +88.2 meV. In such a sum each counts as positive where it favours this order. The model fades them out between 12 and 24 Å, and each sum is of the faded ones, though the chief couplings are given whole. In the model, parallel spins lie 111 meV per spin above this order, with the structure held.", "In the model this order is stable against every small turn, so no spiral, canting or other order lies lower.", "The magnons are from linear spin-wave theory without anisotropy. The higher magnons would be broadened by the electrons' spin flips.", "The response is on a k-mesh of 864 points, with a smearing of 0.1 eV. The DFT code warned that this smearing is too wide for a gap on that mesh, so the couplings may be far from those at 0 K.", "A metal's distant couplings converge slowly. In our test on 142 metals of up to 16 atoms, by the force theorem, a k-mesh 1.5 times as fine, with the couplings faded out by 36 Å, changed the mean-field temperature by a median 1%. It changed those stiffnesses and magnon speeds that we would give as values by a median 3%, and one in ten by over 14%, and it reversed the order's stability against small turns in 9 of the metals.", "The remaining notes are on the crystal's structure and ground state.", "The gap with spin–orbit coupling isn't given, since it didn't pass our checks.", "The crystal lies 41 meV per atom above another structure of this formula, one from Alexandria in space group I4_1md.", "By the formula's charges, its Ir has four 5d electrons, and in an octahedron spin–orbit coupling usually leaves such an ion with no moment (J = 0). So the real crystal may well have no moments on Ir, and no order of them. In our tests K₂OsBr₆ and Ba₂YIrO₆ kept their moments even with the coupling, though both are really non-magnetic (Warzanowski et al., doi:10.1103/PhysRevB.108.125120, 2023; and Hammerath et al., arXiv:1707.06027, 2017)."]}, "run_times": {"this_property": ["r²SCAN single point (12 atoms, 108 k-points, spin-polarised, light settings): 7 s on 4 vCPUs (AMD EPYC).", "r²SCAN single point with exchange couplings (12 atoms, 864 k-points, spin-polarised): 9.3 min on 8 vCPUs (Intel Xeon).", "UppASD, classical Heisenberg Monte Carlo temperature scan with the model's ground state and spin waves (2 spins and 982 couplings per cell, supercells of some thousands of spins): 5.1 min on 2 vCPUs (Intel Xeon).", "Together these used 85 vCPU-minutes."]}}